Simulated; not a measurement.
{"formula": "GdSi", "space_group": "Pnma", "property": "surface energy and work function", "of": {"face": "(2 1 0)", "termination": "Si, with Gd at 0.19 Å beneath it as cut"}, "method": {"name": "r²SCAN on a slab", "program": "dft", "known_error": "In our r²SCAN tests on four faces of Fe and Ni, work functions were 0.25 to 1.0 eV too low, and Fe's mean surface energy matched measurement; other magnets' are untested."}, "notes": ["The slab was started in the crystal's magnetic order, and no other was tried at the face.", "The surface stress is rough: in our test on one face of a metal, it went from 0.8 to 1.9 N/m with the mesh and the thickness.", "The moments are sizes, for each element's outermost atoms, however deep those lie. Each is within a sphere whose radius is about 0.4 of its atom's shortest bond, so a change in that bond at the face changes the value by that alone.", "The cut breaks 18.7 Gd–Si (2.98 to 3.18 Å), 9.3 Gd–Gd (3.65 to 3.69 Å) and 3.1 Si–Si (2.49 Å) bonds per nm², for the two new faces together.", "The slab is bare and stoichiometric. A learned potential (PET-OMat, with Tb for Gd) chose its cut and starting positions, from which r²SCAN relaxed it. A reconstruction may have been missed, and no other thickness was tried.", "The remaining notes are on the crystal's structure and ground state.", "A real form can lie above another if it is made at high pressure or temperature. DFT can also misrank two forms, as r²SCAN puts rutile above anatase, and hcp Co above bcc.", "r²SCAN can choose the wrong magnetic order in a metal."], "caution": "The crystal's structure or ground state is in some doubt; see the notes after the results.", "values": {"surface_energy_J_per_m2": 1.14, "work_function_eV": 3.59, "tensile_surface_stress_averaged_over_directions_N_per_m": 1.2, "outer_atoms_move_out_from_slab_middle_A": {"Si": -0.02}, "moment_within_spheres_of_topmost_atoms_μB": {"Gd": 7.24}, "their_moment_within_spheres_in_the_crystal_μB": {"Gd": 7.18}}, "structure": {"cell": {"a": 8.016, "b": 3.869, "c": 5.76}, "sites": [["Gd", "4c", 0.1788, 0.25, 0.1143], ["Si", "4c", 0.037, 0.25, 0.6248]], "relaxed_in": "r²SCAN", "starting_structure": "a measured one from the Crystallography Open Database", "slab": {"atoms": 32, "thickness_A": 11.1, "surface_cell": {"a": 5.76, "b": 11.16, "gamma": 90.0}}}, "ground_state": {"method": "r²SCAN", "program": "dft", "energy_above_hull_meV_per_atom": 13, "magnetic_order": "antiferromagnetic", "kind_of_order_is_decided_in_this_method": false}, "notes_on_the_results": {"notes": ["The remaining notes are on the crystal's structure and ground state.", "The crystal lies 13 meV per atom above another structure of this formula, one built by analogy with a form of YSi, in space group Cmcm.", "The magnetic order is undecided, since the lowest states are too close to rank with confidence."]}, "run_times": {"this_property": ["The learned potential PET-OMat, first guess at the structure, which DFT may not use (16 atoms): 11 s on 4 vCPUs (AMD EPYC).", "The learned potential PET-OMat, screening and relaxations of candidate slabs, 3 runs (at most 96 atoms): from 37 s (1 face) to 3.0 min (13 faces) on 16 vCPUs (AMD EPYC), summing to 4.7 min.", "r²SCAN relaxation in a fixed cell, 3 runs (32 atoms, spin-polarised, cell with vacuum): from 68 s (35 k-points, 4 steps) to 4.1 min (28 k-points, 5 steps) on 16 vCPUs, summing to 7.1 min.", "r²SCAN single point, 6 runs (spin-polarised): from 70 s (16 atoms, 588 k-points) to 2.7 min (32 atoms, 50 k-points, cell with vacuum) on 16 vCPUs (Intel Xeon), summing to 11 min.", "Together these used 6.0 vCPU-hours.", "These runs were for 3 cuts of its faces together."]}}